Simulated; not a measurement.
{"formula": "SrSF", "space_group": "Cmce", "property": "Seebeck coefficient against doping and temperature", "of": {"carriers": "electrons"}, "method": {"name": "Boltzmann equation at a constant relaxation time, on HSE06's bands with spin–orbit coupling, as our own script fitted them to its levels and r²SCAN's", "program": "The DFT code and BoltzTraP2 26.3.1", "known_error": "In our only tests with gaps over 1 eV in r²SCAN, on three oxides and TiCoSb, whose gaps reach 2.2 eV, it fell short of all 14 measured coefficients, typically by a third."}, "notes": ["BoltzTraP2 interpolated the bands from 646 k-points that symmetry leaves distinct, and misses further points near the edges by about 2 meV.", "Each mass is that of one parabolic band with as many electrons and the same conductivity or Seebeck coefficient.", "While one sign of carrier conducts, the coefficient depends on how the relaxation time changes with energy, and not on its length. The second set of values has scattering in proportion to the density of states, which in doped crystals missed measurements by more, nearly always falling short, and sometimes had the wrong sign.", "Doping only moves the Fermi level in the static crystal's bands, which is crude at 10²¹ per cm³. Phonon drag and polarons are left out, and whether the crystal can be so doped or so heated isn't calculated.", "The remaining notes are on the crystal's structure and ground state.", "The gap in r²SCAN is typically 20 to 30% too narrow, by our tests."], "caution": "Some of these results are doubtful; see the notes after them.", "values": {"net_doping_per_cm3": [1e+18, 1e+19, 1e+20, 1e+21], "seebeck_coefficient_microvolt_per_K": {"300 K": [-748, -550, -351, -147], "600 K": [-783, -585, -386, -182], "900 K": [-801, -603, -404, -200]}, "seebeck_coefficient_with_scattering_by_density_of_states_microvolt_per_K": {"300 K": [-774, -575, -378, -182], "600 K": [-819, -621, -422, -217], "900 K": [-836, -637, -438, -234]}, "seebeck_coefficient_by_axis_microvolt_per_K": {"a": {"300 K": [-703, -505, -306, -101], "600 K": [-734, -536, -336, -129], "900 K": [-750, -552, -353, -147]}, "b": {"300 K": [-747, -549, -350, -146], "600 K": [-783, -584, -385, -182], "900 K": [-801, -603, -404, -201]}, "c": {"300 K": [-750, -551, -352, -148], "600 K": [-784, -585, -386, -182], "900 K": [-801, -603, -404, -200]}}, "conductivity_over_relaxation_time_1e18_per_ohm_m_s": {"300 K": [0.043, 0.43, 4.3, 42], "600 K": [0.042, 0.42, 4.2, 41], "900 K": [0.04, 0.4, 4.0, 40]}, "conductivity_over_relaxation_time_by_axis_1e18_per_ohm_m_s": {"a": {"300 K": [0.00055, 0.0055, 0.054, 0.43], "600 K": [0.00037, 0.0037, 0.036, 0.3], "900 K": [0.00028, 0.0028, 0.028, 0.24]}, "b": {"300 K": [0.064, 0.64, 6.4, 62], "600 K": [0.061, 0.61, 6.1, 60], "900 K": [0.059, 0.59, 5.9, 58]}, "c": {"300 K": [0.065, 0.65, 6.5, 64], "600 K": [0.063, 0.63, 6.3, 62], "900 K": [0.061, 0.61, 6.1, 61]}}, "fermi_level_above_the_conduction_band_bottom_eV": {"300 K": [-0.17, -0.11, -0.05, 0.03], "600 K": [-0.38, -0.26, -0.14, 0.0], "900 K": [-0.59, -0.41, -0.23, -0.03]}, "conductivity_mass_in_electron_masses": {"300 K": [0.65, 0.65, 0.65, 0.66], "600 K": [0.68, 0.68, 0.68, 0.69], "900 K": [0.7, 0.7, 0.7, 0.71]}, "seebeck_mass_in_electron_masses": {"300 K": [7.2, 7.2, 7.1, 5.9], "600 K": [4.7, 4.7, 4.7, 4.1], "900 K": [3.6, 3.6, 3.6, 3.2]}, "highest_power_factor_over_relaxation_time_1e10_W_per_m_K2_s": {"300 K": 96, "600 K": 140, "900 K": 160}, "doping_at_that_power_factor_per_cm3": {"300 K": 7e+20, "600 K": 1e+21, "900 K": 1e+21}, "seebeck_coefficient_at_that_power_factor_microvolt_per_K": {"300 K": -182, "600 K": -185, "900 K": -200}, "gap_of_these_bands_eV": 2.72}, "structure": {"cell": {"a": 13.201, "b": 6.047, "c": 6.042}, "sites": [["Sr", "8d", 0.1489, 0, 0], ["S", "8f", 0, 0.1234, 0.3766], ["F", "8e", 0.25, 0.2573, 0.25]], "relaxed_in": "r²SCAN", "starting_structure": "a calculated one from the Alexandria database"}, "ground_state": {"method": "r²SCAN", "program": "dft", "energy_above_hull_meV_per_atom": 13, "magnetic_order": "none"}, "notes_on_the_results": {"notes": ["The bands are r²SCAN's, corrected by a fit to HSE06's own levels at 38 k-points. Near the edges the fit misses a point that is left out of it by about 2 meV, on average.", "The bands have a gap of 2.72 eV, against a gap of 2.00 eV in r²SCAN with spin–orbit coupling.", "Within 0.3 eV of their bottom, the conduction bands have minima at a point near k = (1, 0.28, 0.23) (4 valleys) and at the zone-boundary point k = (0, 0, 0.5) (one valley, 0.04 eV higher). Here k is in the reciprocal axes of the conventional cell. Valleys with a barrier of under 15 meV between them count as one.", "The values without an axis are for grains of all orientations side by side. It can conduct under 5% as well along a as it does at best, so the coefficient there is of little use.", "The highest power factor is sought among the dopings of 10¹⁷ to 10²¹ per cm³ that give the coefficient the carriers' own sign, and leave the Fermi level within 0.5 eV of the gap. At 900 K it is still rising at one of those limits."]}, "run_times": {"this_property": ["r²SCAN+SOC single point with band energies, 9 runs (12 atoms, 36 k-points): from 9 s (bands at 8 k-points) to 41 s (bands at 129 k-points) on 16 vCPUs (AMD EPYC), summing to 3.8 min.", "Gaussian-process model of a hybrid's correction to the bands, 3 runs: 1 to 2 s each on 4 vCPUs (Intel Xeon), summing to 4 s.", "HSE06+SOC single point with band energies, 2 runs (12 atoms, 3×3×3 k-mesh, light settings): 61 s (bands at 18 k-points) and 76 s (bands at 12 k-points) on 16 vCPUs (AMD EPYC).", "BoltzTraP2, band interpolation and Boltzmann transport (12 atoms, 4 bands, 646 irreducible k-points): 11 s on 4 vCPUs (Intel Xeon).", "BoltzTraP2, band interpolation and search for valleys (12 atoms, 4 bands, 646 irreducible k-points): 10 s on 4 vCPUs (Intel Xeon).", "Together these used 98 vCPU-minutes."]}}